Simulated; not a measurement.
{"material": "amorphous Ta₀.₆Ge₀.₄O₂.₃ on Ge₇Sn", "family": "amorphous insulators on silicon, germanium and other cubic channels", "design": {"channel": "Ge7Sn", "host": "Ta", "guest": "Ge", "share": 0.4, "nitrogen": 0}, "what": "one periodic stack of amorphous Ta₀.₆Ge₀.₄O₂.₃ and Ge₇Sn(001), with two interfaces", "formula": "Sn12Ta24Ge92O108", "method": "A stack is periodic, with two abrupt interfaces on Ge₇Sn(001), and has no native oxide, interlayer, hydrogen or fixed charge. The insulator has just enough extra anions to take the electrons of the faces' cut bonds. The channel is an unstrained, ordered cell of eight atoms, and not a random alloy. The insulator was melted and quenched between the faces by the learned potential PET-MAD, with every mass set to 25 u, under restraints that keep the channel whole, its back bonds free of anions, the anions apart and the film unpolarised. Then r²SCAN relaxed it for up to about eight steps at one k-point, with the channel's inner planes held, and lined up the two sides by the potentials at their atoms. The insulator's edges are medians over 6 cells of the glass alone, which PET-MAD quenched and r²SCAN relaxed. They are from PBE0 with 1/ε∞ of exact exchange, in one snapshot of PET-MAD's zero-point and 300 K vibrations. The channel's edges are HSE06's at r²SCAN's lattice, with the valence edge raised as spin–orbit coupling raises r²SCAN's. The code is our DFT code, but for the channel's lattice and spin–orbit shift and the glass's ε∞, which are VASP's.", "check_against_measurements": {"summary": "This method failed its check, against internal photoemission from one group on 12 channels and photoemission from seven groups on silicon. Between channels, a change in the insulator's conduction edge over the channel's valence edge was 0.68 eV off (root mean square), where 0.5 was allowed and predicting no change gives 0.70. A change of insulator was 0.69 eV off for electrons, against 0.64, and 0.87 for holes, against 0.92. Without silica, both were about twice as far off as predicting no change. Against internal photoemission, the conduction edges of insulators other than silica lay 0.5 eV too low on silicon, on average, and 0.5 eV too high on germanium. Barriers for holes were 0.7 eV too high on average, and Al₂O₃'s and HfO₂'s on silicon 0.9 to 2.3 eV too high. Nine of the alloy channels weren't compared, SiGe among them. The channel's gap, which the barrier for electrons subtracts, is unchecked, as are the density, the permittivity and the bonds.", "properties": {}}, "caveats": ["The potential feels no long-range field, and it sets where the ions near the interface end up, and so the interface's dipole. Melting eight pairs again in r²SCAN moved their mean barriers by up to 0.7 eV, and the standard errors leave that out.", "A stack has a gap if r²SCAN gives it over 0.3 eV at its one k-point. The others are averaged in, and the mean is unsound if they are the majority.", "By our own rule, a cell is partly crystallised if its cations' strongest Bragg peak is over half a perfect crystal's. Glassy ones have 0.15 to 0.4 of it, and some lie between.", "The hybrid's gaps of these glasses can miss those of real films by about 2 eV either way. Silica's is 9.9 eV against a measured 8.9 (Afanas'ev and Stesmans, 2000)."], "caution": "Some of these results are doubtful; see the notes after them.", "this_stack": {"electron_barrier_ev": 2.243, "hole_barrier_ev": 3.996, "r2scan_gap_at_one_k_point_ev": 0.419}, "mean_of_all_stacks": {"electron_barrier_ev": 2.188, "hole_barrier_ev": 4.051, "percent_with_a_gap": 90.0}, "partly_crystallised": false, "strongest_bragg_peak_of_the_cations": 0.199, "mean_atom_of_the_channel_faces": {"bonds_to_insulator_anions": 2.125, "bonds_to_insulator_cations": 0.0, "bonds_along_the_face": 0.0, "share_with_under_four_bonds": 0.062}, "largest_force_left_ev_angstrom": 0.712, "quench_ps": 13.8, "structure_from_learned_potential": {"lattice_angstrom": [[11.592, 0.0, 0.0], [0.0, 11.592, 0.0], [0.0, 0.0, 32.716]], "sites_fractional": [["Ge", 0.9894, 0.9876, 0.4292], ["Ge", 0.2786, 0.2972, 0.4465], ["Ge", 0.0268, 0.5129, 0.4555], ["Ge", 0.2231, 0.7199, 0.4406], ["Ge", 0.5327, 0.0272, 0.4448], ["Ge", 0.7172, 0.2475, 0.4495], ["Ge", 0.5095, 0.4898, 0.4579], ["Ge", 0.7768, 0.7925, 0.4495], ["Ge", 0.1291, 0.3876, 0.4002], ["Sn", 0.371, 0.131, 0.4024], ["Ge", 0.1326, 0.8686, 0.3952], ["Sn", 0.3908, 0.6115, 0.4025], ["Ge", 0.6107, 0.3811, 0.4005], ["Sn", 0.8638, 0.1469, 0.3983], ["Ge", 0.6332, 0.8853, 0.4006], ["Sn", 0.8714, 0.6216, 0.404], ["Ge", 0.0096, 0.2615, 0.3552], ["Ge", 0.2499, 0.9985, 0.3543], ["Ge", 0.0007, 0.75, 0.3543], ["Ge", 0.2508, 0.5016, 0.3536], ["Ge", 0.5016, 0.2519, 0.3544], ["Ge", 0.7492, 0.0024, 0.3532], ["Ge", 0.5064, 0.7583, 0.3571], ["Ge", 0.7428, 0.4934, 0.3562], ["Ge", 0.125, 0.125, 0.3115], ["Ge", 0.375, 0.375, 0.3115], ["Ge", 0.125, 0.625, 0.3115], ["Ge", 0.375, 0.875, 0.3115], ["Ge", 0.625, 0.125, 0.3115], ["Ge", 0.875, 0.375, 0.3115], ["Ge", 0.625, 0.625, 0.3115], ["Ge", 0.875, 0.875, 0.3115], ["Ge", 0.0041, 0.9959, 0.2687], ["Ge", 0.2459, 0.2541, 0.2687], ["Ge", 0.0041, 0.4959, 0.2687], ["Ge", 0.2459, 0.7541, 0.2687], ["Ge", 0.5041, 0.9959, 0.2687], ["Ge", 0.7459, 0.2541, 0.2687], ["Ge", 0.5041, 0.4959, 0.2687], ["Ge", 0.7459, 0.7541, 0.2687], ["Ge", 0.125, 0.375, 0.2229], ["Sn", 0.375, 0.125, 0.2229], ["Ge", 0.125, 0.875, 0.2229], ["Sn", 0.375, 0.625, 0.2229], ["Ge", 0.625, 0.375, 0.2229], ["Sn", 0.875, 0.125, 0.2229], ["Ge", 0.625, 0.875, 0.2229], ["Sn", 0.875, 0.625, 0.2229], ["Ge", 0.0041, 0.2541, 0.1772], ["Ge", 0.2459, 0.9959, 0.1772], ["Ge", 0.0041, 0.7541, 0.1772], ["Ge", 0.2459, 0.4959, 0.1772], ["Ge", 0.5041, 0.2541, 0.1772], ["Ge", 0.7459, 0.9959, 0.1772], ["Ge", 0.5041, 0.7541, 0.1772], ["Ge", 0.7459, 0.4959, 0.1772], ["Ge", 0.125, 0.125, 0.1343], ["Ge", 0.375, 0.375, 0.1343], ["Ge", 0.125, 0.625, 0.1343], ["Ge", 0.375, 0.875, 0.1343], ["Ge", 0.625, 0.125, 0.1343], ["Ge", 0.875, 0.375, 0.1343], ["Ge", 0.625, 0.625, 0.1343], ["Ge", 0.875, 0.875, 0.1343], ["Ge", 0.0112, 0.9976, 0.091], ["Ge", 0.2472, 0.2574, 0.0903], ["Ge", 0.0081, 0.4944, 0.0864], ["Ge", 0.2478, 0.7494, 0.0892], ["Ge", 0.5089, 0.9996, 0.0921], ["Ge", 0.7423, 0.2591, 0.0917], ["Ge", 0.5041, 0.4974, 0.0933], ["Ge", 0.7537, 0.744, 0.0884], ["Ge", 0.1244, 0.3586, 0.0402], ["Sn", 0.4007, 0.1457, 0.0443], ["Ge", 0.1287, 0.8763, 0.0445], ["Sn", 0.3876, 0.6248, 0.043], ["Ge", 0.5888, 0.3491, 0.0493], ["Sn", 0.8933, 0.1479, 0.0481], ["Ge", 0.6358, 0.8841, 0.0496], ["Sn", 0.8702, 0.6116, 0.0339], ["Ge", 0.92, 0.2884, 0.9821], ["Ge", 0.2763, 0.9869, 0.003], ["Ge", 0.9829, 0.7916, 0.9947], ["Ge", 0.2881, 0.4589, 0.9996], ["Ge", 0.4471, 0.2306, 0.9693], ["Ge", 0.7761, 0.9941, 0.007], ["Ge", 0.4936, 0.7969, 0.0034], ["Ge", 0.7006, 0.465, 0.9965], ["Ta", 0.5626, 0.6896, 0.7515], ["O", 0.921, 0.9269, 0.8157], ["O", 0.3617, 0.4918, 0.8867], ["Ta", 0.1287, 0.4998, 0.6687], ["O", 0.6897, 0.0769, 0.8878], ["Ta", 0.0907, 0.4701, 0.5551], ["O", 0.5594, 0.7002, 0.8829], ["Ta", 0.0019, 0.7868, 0.798], ["Ge", 0.0572, 0.8565, 0.9016], ["O", 0.4746, 0.9502, 0.4871], ["O", 0.1717, 0.7741, 0.6109], ["Ta", 0.421, 0.6538, 0.649], ["O", 0.2752, 0.8774, 0.7063], ["O", 0.3887, 0.4335, 0.7635], ["Ta", 0.665, 0.358, 0.8334], ["O", 0.984, 0.8147, 0.7429], ["Ta", 0.3212, 0.8786, 0.7587], ["O", 0.9111, 0.9034, 0.8983], ["Ge", 0.6322, 0.6648, 0.9299], ["O", 0.1841, 0.8019, 0.7912], ["O", 0.5917, 0.5336, 0.7541], ["O", 0.8759, 0.7867, 0.6672], ["Ge", 0.0933, 0.7671, 0.5667], ["Ta", 0.27, 0.1714, 0.8007], ["O", 0.6549, 0.8792, 0.6574], ["Ta", 0.33, 0.908, 0.5101], ["Ge", 0.0619, 0.3791, 0.9102], ["O", 0.8094, 0.2979, 0.808], ["O", 0.7809, 0.4347, 0.6352], ["O", 0.1132, 0.6317, 0.5448], ["O", 0.1593, 0.2601, 0.9153], ["Ta", 0.0334, 0.4866, 0.7667], ["O", 0.2011, 0.3535, 0.5649], ["O", 0.3385, 0.1033, 0.8588], ["O", 0.4729, 0.9534, 0.7552], ["Ge", 0.6429, 0.9934, 0.6238], ["O", 0.9384, 0.7757, 0.5707], ["O", 0.0392, 0.6246, 0.7943], ["Ge", 0.2906, 0.3645, 0.7244], ["Ta", 0.5226, 0.8589, 0.8548], ["O", 0.3837, 0.8893, 0.983], ["O", 0.1033, 0.511, 0.6129], ["O", 0.6194, 0.5325, 0.9554], ["O", 0.8571, 0.7164, 0.8188], ["O", 0.8237, 0.2676, 0.7157], ["O", 0.7433, 0.9506, 0.5851], ["Ge", 0.2311, 0.8765, 0.6489], ["O", 0.7298, 0.5155, 0.8355], ["O", 0.3704, 0.8021, 0.6398], ["Ta", 0.9847, 0.2316, 0.8297], ["O", 0.9371, 0.4149, 0.5548], ["O", 0.6668, 0.1352, 0.6405], ["O", 0.8995, 0.8824, 0.4527], ["O", 0.2292, 0.2487, 0.7523], ["O", 0.7265, 0.3168, 0.8852], ["O", 0.1396, 0.9779, 0.8903], ["O", 0.0888, 0.6551, 0.4541], ["Ta", 0.5047, 0.1123, 0.8816], ["O", 0.6993, 0.8632, 0.8544], ["Ge", 0.2518, 0.5699, 0.9102], ["O", 0.7007, 0.6517, 0.6226], ["O", 0.6862, 0.7756, 0.7311], ["O", 0.2967, 0.7618, 0.4865], ["O", 0.7696, 0.3404, 0.9703], ["O", 0.7736, 0.5851, 0.6956], ["O", 0.4903, 0.941, 0.9009], ["O", 0.3807, 0.369, 0.9686], ["O", 0.2645, 0.0161, 0.633], ["O", 0.357, 0.1549, 0.5599], ["Ge", 0.3798, 0.0532, 0.6004], ["O", 0.6322, 0.1277, 0.4667], ["O", 0.5177, 0.9906, 0.5958], ["O", 0.9633, 0.3393, 0.874], ["O", 0.574, 0.3596, 0.6188], ["O", 0.003, 0.4016, 0.959], ["O", 0.1711, 0.4781, 0.7351], ["Ta", 0.8341, 0.8781, 0.5471], ["O", 0.7493, 0.806, 0.5041], ["O", 0.2898, 0.3246, 0.8298], ["O", 0.9815, 0.4308, 0.6794], ["O", 0.888, 0.1243, 0.8591], ["O", 0.4313, 0.1691, 0.6368], ["O", 0.3729, 0.8282, 0.8301], ["Ge", 0.2454, 0.7376, 0.8389], ["O", 0.8845, 0.4714, 0.7492], ["O", 0.4975, 0.573, 0.6074], ["O", 0.9313, 0.9911, 0.5323], ["O", 0.2929, 0.579, 0.6669], ["Ge", 0.2302, 0.2181, 0.5433], ["O", 0.2338, 0.0178, 0.4892], ["O", 0.9537, 0.1606, 0.7776], ["O", 0.2657, 0.7133, 0.8929], ["O", 0.8999, 0.1902, 0.9398], ["O", 0.2771, 0.5992, 0.819], ["O", 0.1131, 0.1258, 0.5531], ["O", 0.1034, 0.4507, 0.4965], ["O", 0.4072, 0.7321, 0.7545], ["O", 0.2548, 0.0191, 0.7804], ["Ge", 0.5389, 0.3936, 0.74], ["O", 0.1301, 0.1622, 0.8401], ["Ta", 0.3661, 0.4627, 0.8288], ["Ta", 0.5522, 0.243, 0.6601], ["Ge", 0.0115, 0.7845, 0.6903], ["Ge", 0.8222, 0.4288, 0.5195], ["O", 0.6115, 0.3015, 0.7757], ["Ta", 0.8246, 0.9747, 0.8587], ["Ta", 0.7254, 0.6726, 0.8461], ["O", 0.8791, 0.5153, 0.4797], ["O", 0.5255, 0.4537, 0.8307], ["Ta", 0.7391, 0.1952, 0.9265], ["O", 0.0535, 0.3684, 0.8022], ["O", 0.7681, 0.3025, 0.4973], ["Ta", 0.725, 0.7328, 0.6737], ["O", 0.381, 0.1541, 0.9254], ["O", 0.2109, 0.0543, 0.9594], ["O", 0.0869, 0.8968, 0.6687], ["O", 0.7198, 0.0898, 0.7758], ["O", 0.3397, 0.9234, 0.5648], ["Ta", 0.6572, 0.4981, 0.6049], ["O", 0.54, 0.6678, 0.6879], ["O", 0.766, 0.668, 0.9034], ["Ta", 0.2226, 0.1147, 0.9049], ["O", 0.0324, 0.077, 0.4698], ["O", 0.7091, 0.0818, 0.9699], ["O", 0.5486, 0.2362, 0.8507], ["O", 0.223, 0.3653, 0.6753], ["O", 0.4267, 0.1761, 0.7852], ["O", 0.3918, 0.3867, 0.4637], ["O", 0.1296, 0.8745, 0.5302], ["O", 0.5971, 0.7249, 0.8084], ["O", 0.0833, 0.7762, 0.8558], ["O", 0.2441, 0.5654, 0.963], ["O", 0.5383, 0.0106, 0.83], ["O", 0.4365, 0.3302, 0.7026], ["O", 0.5681, 0.2229, 0.9333], ["O", 0.5621, 0.1439, 0.7128], ["O", 0.5961, 0.7755, 0.9629], ["Ge", 0.0845, 0.0208, 0.5162], ["Ta", 0.8171, 0.4274, 0.6936], ["O", 0.2206, 0.2434, 0.4911], ["Ta", 0.5535, 0.0935, 0.7652], ["O", 0.0718, 0.6477, 0.6907], ["O", 0.875, 0.8966, 0.9828], ["O", 0.7097, 0.487, 0.5501], ["Ge", 0.8138, 0.2053, 0.7632], ["O", 0.0653, 0.782, 0.9473], ["O", 0.1227, 0.5065, 0.8923], ["O", 0.6404, 0.3786, 0.6969]]}, "structure_after_r2scan": {"lattice_angstrom": [[11.592, 0.0, 0.0], [0.0, 11.592, 0.0], [0.0, 0.0, 32.716]], "sites_fractional": [["Ge", 0.9832, 0.982, 0.43], ["Ge", 0.2697, 0.2927, 0.448], ["Ge", 0.0125, 0.5097, 0.4567], ["Ge", 0.2187, 0.7111, 0.4409], ["Ge", 0.5263, 0.0237, 0.4441], ["Ge", 0.7121, 0.2418, 0.4467], ["Ge", 0.4956, 0.4848, 0.463], ["Ge", 0.7706, 0.7857, 0.4481], ["Ge", 0.1232, 0.3848, 0.4007], ["Sn", 0.3674, 0.1317, 0.4015], ["Ge", 0.1303, 0.8662, 0.3969], ["Sn", 0.3897, 0.6061, 0.403], ["Ge", 0.6037, 0.3831, 0.4025], ["Sn", 0.8636, 0.1415, 0.3974], ["Ge", 0.6265, 0.8807, 0.3996], ["Sn", 0.8681, 0.6189, 0.4022], ["Ge", 0.0078, 0.2601, 0.3546], ["Ge", 0.2468, 0.9954, 0.3545], ["Ge", 0.9999, 0.7487, 0.3547], ["Ge", 0.2482, 0.4986, 0.3545], ["Ge", 0.5025, 0.2537, 0.3548], ["Ge", 0.7453, 0.9988, 0.3535], ["Ge", 0.5014, 0.7529, 0.3564], ["Ge", 0.7389, 0.4888, 0.3561], ["Ge", 0.125, 0.125, 0.3115], ["Ge", 0.375, 0.375, 0.3115], ["Ge", 0.125, 0.625, 0.3115], ["Ge", 0.375, 0.875, 0.3115], ["Ge", 0.625, 0.125, 0.3115], ["Ge", 0.875, 0.375, 0.3115], ["Ge", 0.625, 0.625, 0.3115], ["Ge", 0.875, 0.875, 0.3115], ["Ge", 0.0041, 0.9959, 0.2687], ["Ge", 0.2459, 0.2541, 0.2687], ["Ge", 0.0041, 0.4959, 0.2687], ["Ge", 0.2459, 0.7541, 0.2687], ["Ge", 0.5041, 0.9959, 0.2687], ["Ge", 0.7459, 0.2541, 0.2687], ["Ge", 0.5041, 0.4959, 0.2687], ["Ge", 0.7459, 0.7541, 0.2687], ["Ge", 0.125, 0.375, 0.2229], ["Sn", 0.375, 0.125, 0.2229], ["Ge", 0.125, 0.875, 0.2229], ["Sn", 0.375, 0.625, 0.2229], ["Ge", 0.625, 0.375, 0.2229], ["Sn", 0.875, 0.125, 0.2229], ["Ge", 0.625, 0.875, 0.2229], ["Sn", 0.875, 0.625, 0.2229], ["Ge", 0.0041, 0.2541, 0.1772], ["Ge", 0.2459, 0.9959, 0.1772], ["Ge", 0.0041, 0.7541, 0.1772], ["Ge", 0.2459, 0.4959, 0.1772], ["Ge", 0.5041, 0.2541, 0.1772], ["Ge", 0.7459, 0.9959, 0.1772], ["Ge", 0.5041, 0.7541, 0.1772], ["Ge", 0.7459, 0.4959, 0.1772], ["Ge", 0.125, 0.125, 0.1343], ["Ge", 0.375, 0.375, 0.1343], ["Ge", 0.125, 0.625, 0.1343], ["Ge", 0.375, 0.875, 0.1343], ["Ge", 0.625, 0.125, 0.1343], ["Ge", 0.875, 0.375, 0.1343], ["Ge", 0.625, 0.625, 0.1343], ["Ge", 0.875, 0.875, 0.1343], ["Ge", 0.0128, 0.9952, 0.0913], ["Ge", 0.2456, 0.2567, 0.0913], ["Ge", 0.0076, 0.4935, 0.0881], ["Ge", 0.2489, 0.7436, 0.0898], ["Ge", 0.5099, 0.9966, 0.0932], ["Ge", 0.7423, 0.259, 0.0925], ["Ge", 0.5059, 0.4953, 0.0932], ["Ge", 0.754, 0.7409, 0.0903], ["Ge", 0.1068, 0.347, 0.0441], ["Sn", 0.4012, 0.1452, 0.0467], ["Ge", 0.124, 0.8659, 0.0455], ["Sn", 0.3788, 0.6095, 0.0419], ["Ge", 0.5782, 0.3341, 0.0517], ["Sn", 0.884, 0.1366, 0.0485], ["Ge", 0.63, 0.872, 0.0519], ["Sn", 0.8653, 0.6049, 0.0359], ["Ge", 0.9082, 0.259, 0.9813], ["Ge", 0.281, 0.9726, 0.011], ["Ge", 0.9726, 0.7822, 0.9978], ["Ge", 0.2618, 0.444, 0.0032], ["Ge", 0.4283, 0.222, 0.9712], ["Ge", 0.7647, 0.9814, 0.0097], ["Ge", 0.4912, 0.7806, 0.0065], ["Ge", 0.6866, 0.4442, 0.9997], ["Ta", 0.5376, 0.6634, 0.7523], ["O", 0.9039, 0.8913, 0.8157], ["O", 0.34, 0.4572, 0.8886], ["Ta", 0.1134, 0.4805, 0.6695], ["O", 0.6444, 0.0635, 0.8947], ["Ta", 0.0713, 0.4453, 0.5553], ["O", 0.5414, 0.6715, 0.8859], ["Ta", 0.986, 0.7495, 0.7971], ["Ge", 0.0453, 0.8282, 0.9034], ["O", 0.4675, 0.9504, 0.4874], ["O", 0.1514, 0.7533, 0.6108], ["Ta", 0.4012, 0.6317, 0.6481], ["O", 0.2477, 0.8388, 0.7053], ["O", 0.3623, 0.3996, 0.766], ["Ta", 0.6408, 0.3316, 0.8334], ["O", 0.9693, 0.7958, 0.7435], ["Ta", 0.2941, 0.8426, 0.7577], ["O", 0.9004, 0.8756, 0.8989], ["Ge", 0.6197, 0.6432, 0.9332], ["O", 0.1635, 0.762, 0.7907], ["O", 0.5619, 0.5079, 0.7547], ["O", 0.8542, 0.7674, 0.671], ["Ge", 0.0732, 0.7459, 0.5664], ["Ta", 0.2428, 0.1382, 0.8006], ["O", 0.6331, 0.8641, 0.6598], ["Ta", 0.3253, 0.8981, 0.5091], ["Ge", 0.0468, 0.34, 0.9072], ["O", 0.7785, 0.2618, 0.807], ["O", 0.7639, 0.419, 0.6377], ["O", 0.0987, 0.6063, 0.5491], ["O", 0.1444, 0.2199, 0.911], ["Ta", 0.9916, 0.4497, 0.757], ["O", 0.1854, 0.3327, 0.5653], ["O", 0.3113, 0.0706, 0.8591], ["O", 0.4474, 0.914, 0.7518], ["Ge", 0.6235, 0.9751, 0.6245], ["O", 0.9193, 0.7528, 0.5716], ["O", 0.0045, 0.5901, 0.7857], ["Ge", 0.2619, 0.3386, 0.7254], ["Ta", 0.5002, 0.819, 0.8559], ["O", 0.3829, 0.876, 0.9875], ["O", 0.066, 0.4748, 0.6163], ["O", 0.6035, 0.5135, 0.9593], ["O", 0.841, 0.6856, 0.8223], ["O", 0.7942, 0.2414, 0.7142], ["O", 0.7266, 0.9313, 0.5877], ["Ge", 0.2098, 0.8547, 0.6478], ["O", 0.7066, 0.487, 0.8365], ["O", 0.3508, 0.7789, 0.6389], ["Ta", 0.9521, 0.1972, 0.8248], ["O", 0.9181, 0.3915, 0.5555], ["O", 0.6428, 0.118, 0.6413], ["O", 0.8944, 0.8722, 0.4513], ["O", 0.2087, 0.2156, 0.7517], ["O", 0.7013, 0.2901, 0.8843], ["O", 0.1302, 0.9505, 0.8964], ["O", 0.0918, 0.6429, 0.4591], ["Ta", 0.4855, 0.0753, 0.8747], ["O", 0.6792, 0.8354, 0.8572], ["Ge", 0.2296, 0.5363, 0.912], ["O", 0.6816, 0.6352, 0.6247], ["O", 0.6597, 0.7555, 0.7328], ["O", 0.2968, 0.7519, 0.4865], ["O", 0.7676, 0.331, 0.9728], ["O", 0.744, 0.5669, 0.6978], ["O", 0.4611, 0.9067, 0.8993], ["O", 0.3388, 0.3454, 0.97], ["O", 0.2501, 0.9945, 0.6345], ["O", 0.3433, 0.1346, 0.5586], ["Ge", 0.3596, 0.0316, 0.5993], ["O", 0.6275, 0.1225, 0.4647], ["O", 0.4981, 0.9693, 0.597], ["O", 0.9484, 0.303, 0.8706], ["O", 0.5555, 0.3449, 0.6197], ["O", 0.0031, 0.3592, 0.9578], ["O", 0.153, 0.4535, 0.7364], ["Ta", 0.8172, 0.86, 0.5487], ["O", 0.7403, 0.7951, 0.5029], ["O", 0.2627, 0.2879, 0.8305], ["O", 0.9629, 0.4206, 0.6953], ["O", 0.8531, 0.0917, 0.8566], ["O", 0.4071, 0.1538, 0.6344], ["O", 0.3506, 0.793, 0.8308], ["Ge", 0.2249, 0.703, 0.84], ["O", 0.8294, 0.4427, 0.7539], ["O", 0.4812, 0.5567, 0.6064], ["O", 0.9173, 0.9712, 0.5356], ["O", 0.2721, 0.5519, 0.6646], ["Ge", 0.2162, 0.1989, 0.5424], ["O", 0.2168, 0.9957, 0.4888], ["O", 0.9148, 0.1199, 0.7743], ["O", 0.2451, 0.679, 0.8938], ["O", 0.868, 0.1685, 0.939], ["O", 0.2522, 0.5635, 0.8207], ["O", 0.1035, 0.1034, 0.5544], ["O", 0.0801, 0.4315, 0.4973], ["O", 0.381, 0.6963, 0.7565], ["O", 0.2346, 0.9828, 0.7798], ["Ge", 0.5082, 0.3674, 0.7416], ["O", 0.0946, 0.1242, 0.8301], ["Ta", 0.3402, 0.4276, 0.8307], ["Ta", 0.526, 0.225, 0.6588], ["Ge", 0.9944, 0.7674, 0.6907], ["Ge", 0.8086, 0.4186, 0.5192], ["O", 0.5845, 0.2758, 0.7755], ["Ta", 0.8114, 0.9379, 0.8581], ["Ta", 0.7072, 0.6438, 0.8476], ["O", 0.8663, 0.5163, 0.4837], ["O", 0.4996, 0.4276, 0.8313], ["Ta", 0.7035, 0.1844, 0.9325], ["O", 0.012, 0.3304, 0.7927], ["O", 0.7585, 0.294, 0.4956], ["Ta", 0.7026, 0.7177, 0.6759], ["O", 0.3889, 0.1325, 0.9249], ["O", 0.218, 0.0398, 0.9659], ["O", 0.0652, 0.8798, 0.6674], ["O", 0.6854, 0.058, 0.7717], ["O", 0.3195, 0.9067, 0.5645], ["Ta", 0.6418, 0.482, 0.6056], ["O", 0.5147, 0.6469, 0.6889], ["O", 0.7494, 0.6403, 0.9044], ["Ta", 0.2217, 0.0815, 0.9108], ["O", 0.0139, 0.065, 0.4737], ["O", 0.685, 0.0644, 0.9737], ["O", 0.5216, 0.2126, 0.8509], ["O", 0.1941, 0.3381, 0.6758], ["O", 0.4042, 0.1377, 0.7861], ["O", 0.3758, 0.3835, 0.4684], ["O", 0.1095, 0.8504, 0.5297], ["O", 0.5777, 0.6949, 0.8098], ["O", 0.0682, 0.7502, 0.856], ["O", 0.2148, 0.5433, 0.9642], ["O", 0.5176, 0.9725, 0.8281], ["O", 0.4092, 0.3128, 0.702], ["O", 0.5642, 0.2568, 0.9509], ["O", 0.5256, 0.1198, 0.7103], ["O", 0.5906, 0.7601, 0.9642], ["Ge", 0.0697, 0.999, 0.5175], ["Ta", 0.7805, 0.4072, 0.6971], ["O", 0.2094, 0.2253, 0.4903], ["Ta", 0.5223, 0.0568, 0.7608], ["O", 0.0576, 0.6322, 0.689], ["O", 0.8676, 0.8887, 0.9845], ["O", 0.6965, 0.4719, 0.5517], ["Ge", 0.779, 0.1742, 0.7607], ["O", 0.0498, 0.7577, 0.9496], ["O", 0.1056, 0.4701, 0.8911], ["O", 0.6137, 0.3587, 0.6983]]}, "definitions": "The barrier for holes is the channel's valence edge less the insulator's, and that for electrons is the insulator's conduction edge less the channel's. By our own rule, the glass's valence edge passes over one filled level for every 20 anions, which in oxides usually puts it 0.2 to 0.7 eV under the highest, and with nitrogen can put it further. Its conduction edge passes over up to as many empty levels that are spread over fewer than ten atoms.", "notes_on_the_results": {"caveats": ["The channel has next to no gap in this calculation, and any that the real one has would lower the barrier for electrons."]}, "run_times": ["r²SCAN and HSE06 on the channel's crystal in our DFT code (8 atoms): 55 s on 16 vCPUs (Intel Xeon).", "melt, quench and vibrations of the glass with PET-MAD, 6 runs (99 atoms): 1,919 to 2,270 s each on 4 vCPUs (AMD EPYC).", "r²SCAN relaxation of the glass in our DFT code, 6 runs (99 atoms): 188 to 647 s each on 16 vCPUs (AMD EPYC, Intel Xeon).", "levels of the glass in our DFT code, once with HSE06 and twice with dielectric-dependent PBE0, 6 runs (99 atoms): 262 to 554 s each on 16 vCPUs (AMD EPYC, Intel Xeon).", "melt and quench of the insulator on the channel with PET-MAD, 10 runs (236 atoms): 943 to 2,029 s each on 16 vCPUs (AMD EPYC).", "r²SCAN relaxation of the stack in our DFT code, 10 runs (236 atoms): 318 to 1,312 s each on 16 vCPUs (AMD EPYC, Intel Xeon)."]}